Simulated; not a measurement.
{"material": "amorphous SiO₂/largely crystalline HfO₂ with an oxide layer of 50% Pr and 50% Zr", "family": "dipole layers between amorphous silica and largely crystalline hafnia", "design": {"dopant": "Zr", "codopant": "Pr", "share": 50}, "added_cations_1e14_per_cm2": {"Pr": 3.63, "Zr": 3.63}, "method": "Learned potentials made this structure. NEP89 quenched the two films, and PET-MAD relaxed them, and then, with every mass set to 25 u, melted the middle of the stack at 5000 K, held it at 3200 K for 4.5 ps, cooled it to 1400 K in 9 ps and then to 100 K, and relaxed it. r²SCAN in our DFT code at 500 eV (PAW, Γ point, dipole correction) then relaxed it for up to 12 steps, towards 0.12 eV/Å. Atoms tagged 0 stayed where the potentials put them, and those tagged 2 moved as one body. The undoped stacks' and crystalline oxides' values were calculated beforehand in our DFT code, with the same PAW files. A threshold shift is the vacuum step of a blank, which is the same stack with a layer of HfO₂, less this stack's. The learned potential is poor for open 4f shells, so it melted La in place of Pr, and only the DFT relaxation tells the two apart. There Pr is trivalent, with its 4f electrons held in the core, so their levels are left out of the gap.", "check_against_measurements": "This method missed its check: for six elements, differences between mean shifts were 0.32 V off, where 0.25 was allowed and predicting no change gives 0.44. That supports a large change's direction, and not its size. The other quantities are unchecked. No measured shift was compared for Pr. No measured shift was compared for Zr.", "limits": "There is no silicon channel, gate metal or fixed charge, and the layer was put at the interface by hand. The potentials have no explicit long-range electrostatics. PET-MAD's energies favour large dipoles more than r²SCAN's do, so it probably exaggerates differences between layers. The slab's free faces can set its gap. The melt's height is fixed by an assumed volume for each oxide, which the added thickness mostly repeats.", "note": "This is one small glass. Its step scatters from glass to glass by 0.6 to 1.2 V, depending on the layer, so only the mean of many is a prediction. A state's shares are as our DFT code divides it among the atoms, and another division would give other shares.", "caution": "Some of these results are doubtful; see the notes after them.", "zero_of_the_shifts": "The blank only adds HfO₂ to HfO₂, which should shift nothing, yet its vacuum step lies 0.26 ± 0.05 V from that of the stack with no layer, for an unknown cause. So the zero of these shifts is unsure by about that much, and those from the blank were mostly more negative than the measured ones.", "threshold_shift_of_all_cells_V": {"mean": -0.477, "standard_error": 0.066, "cells": 127, "mean_from_the_stack_with_no_layer": -0.214}, "r2SCAN": {"vacuum_step_hafnia_less_silica_eV": -1.43, "slab_gap_eV": 4.253, "highest_filled_state_shares": {"Si": 0.01, "O": 0.95, "Hf": 0.02, "Pr": 0.01, "Zr": 0.01}, "lowest_empty_state_shares": {"Si": 0.0, "O": 0.39, "Hf": 0.6, "Pr": 0.0, "Zr": 0.01}, "threshold_shift_V": -0.483, "largest_force_left_eV_per_angstrom": 0.315, "dopants": {"Pr": {"effective_coordination_number": 6.23, "oxygen_bond_angstrom": 2.464, "share_of_its_oxygens_on_Si": 0.26, "share_of_its_oxygens_on_Hf": 0.78}, "Zr": {"effective_coordination_number": 5.27, "oxygen_bond_angstrom": 2.086, "share_of_its_oxygens_on_Si": 0.45, "share_of_its_oxygens_on_Hf": 0.5}}, "Si_O_Si_bridges": 42, "oxygens_on_one_Si": 12, "O_O_bonds": 0}, "structure_from_the_learned_potentials": {"cell_angstrom": [10.5, 10.5, 29.0], "elements": "Si Si O O O O Si Si O Si Si Si O O Si O O O O O Si Si Si O Si Si O O Si Si O Si O O O O O Si Si O O O O O O O O O O O Si O Si O O O Si O O O Si O O O O O O O O Si Si O O O O O O O O Hf Hf O Hf Hf O O Hf O O Hf Hf O O O Hf O O O O O O O Hf O O Hf Hf Hf Hf O O Hf Hf O O O Hf Hf O O O O O O Hf O O Hf Hf O O O O Hf O O Hf O O O Hf O Hf O O O O Pr O Zr Pr Pr O O O Zr O O O O O O O Zr Zr Pr", "tags": "0101000101110111110101010110000011101111000110111011010110100001100110101222221122222221122112121212111111122221122122211121221212122111112211111111111111111111111111", "positions_angstrom": [[0.085, 1.847, 6.131], [1.033, 8.186, 9.188], [5.733, 1.923, 8.793], [0.672, 2.218, 11.728], [9.48, 2.924, 5.5], [9.494, 8.159, 6.071], [8.336, 3.964, 6.126], [6.031, 8.624, 10.355], [6.788, 7.422, 5.841], [0.977, 1.306, 13.043], [6.75, 1.2, 9.846], [1.418, 9.059, 12.098], [6.843, 3.628, 5.552], [3.887, 6.018, 11.249], [4.076, 7.272, 12.326], [5.24, 8.279, 11.746], [6.316, 10.134, 9.838], [8.415, 5.721, 10.437], [8.656, 5.58, 6.022], [7.53, 8.166, 14.803], [0.212, 9.227, 6.422], [0.411, 3.664, 11.086], [4.4, 2.756, 8.398], [9.983, 4.449, 12.192], [8.275, 7.118, 6.503], [8.605, 7.133, 9.649], [10.227, 7.311, 9.635], [4.267, 8.167, 5.059], [3.259, 9.254, 5.81], [3.869, 7.798, 8.178], [1.657, 8.867, 5.698], [5.261, 3.991, 5.813], [9.897, 2.312, 16.498], [8.828, 6.456, 13.13], [10.495, 8.754, 12.771], [4.216, 2.88, 5.188], [2.635, 8.048, 12.541], [7.019, 3.712, 13.818], [6.136, 1.086, 12.972], [3.785, 3.603, 9.65], [1.594, 2.156, 5.582], [10.28, 0.24, 5.935], [2.362, 7.375, 8.606], [5.0, 7.97, 9.301], [10.316, 0.848, 14.035], [8.092, 7.309, 8.123], [8.267, 1.638, 9.35], [1.879, 0.052, 12.538], [7.375, 4.369, 12.394], [3.715, 9.208, 7.38], [8.604, 5.366, 11.997], [6.502, 1.52, 11.442], [5.203, 6.975, 5.738], [7.172, 2.074, 13.846], [8.313, 3.641, 7.707], [4.69, 1.459, 13.501], [6.715, 9.539, 15.02], [0.012, 2.103, 7.732], [7.558, 8.063, 10.47], [4.516, 6.73, 7.178], [3.172, 1.799, 5.859], [5.078, 5.465, 5.113], [3.427, 1.845, 7.47], [1.701, 4.583, 10.836], [10.053, 3.572, 9.745], [3.462, 0.288, 5.302], [4.916, 3.97, 7.425], [3.565, 2.766, 16.298], [5.599, 4.221, 14.369], [9.313, 2.744, 8.6], [3.327, 4.49, 10.961], [0.502, 9.185, 8.04], [3.136, 7.773, 18.353], [4.477, 4.3, 22.128], [2.0, 2.545, 23.886], [4.809, 6.05, 23.94], [10.059, 2.542, 23.94], [2.0, 6.047, 23.886], [0.201, 8.448, 19.006], [2.682, 4.574, 16.759], [3.366, 9.546, 22.413], [7.249, 9.548, 23.884], [5.954, 7.796, 23.514], [0.703, 4.292, 23.515], [4.477, 0.798, 22.129], [1.949, 7.797, 21.927], [0.702, 7.793, 23.514], [6.204, 2.436, 16.891], [1.144, 3.78, 17.947], [0.705, 0.793, 23.515], [8.617, 9.546, 22.412], [0.888, 6.959, 14.375], [8.46, 6.11, 20.208], [9.729, 0.794, 22.128], [4.623, 2.249, 18.093], [7.199, 7.793, 21.927], [5.489, 0.381, 18.678], [2.0, 9.545, 23.886], [0.834, 5.864, 19.772], [7.251, 6.048, 23.887], [5.92, 6.037, 20.258], [5.556, 8.12, 18.674], [7.196, 4.447, 19.668], [2.477, 4.734, 14.752], [5.976, 2.79, 19.588], [1.833, 7.684, 19.85], [2.002, 4.208, 19.833], [3.366, 6.049, 22.413], [5.952, 0.796, 23.515], [4.808, 9.546, 23.939], [7.247, 2.545, 23.884], [1.98, 0.858, 19.773], [9.606, 7.974, 14.436], [10.06, 6.044, 23.937], [1.949, 4.296, 21.93], [3.231, 6.048, 20.316], [8.616, 2.543, 22.414], [8.616, 6.044, 22.412], [4.806, 2.549, 23.941], [8.063, 9.611, 20.154], [3.265, 2.386, 20.165], [9.196, 6.35, 15.742], [9.727, 4.292, 22.129], [8.445, 2.536, 20.283], [3.366, 2.548, 22.412], [7.199, 0.795, 21.928], [2.79, 9.565, 20.289], [5.951, 4.297, 23.516], [9.893, 2.521, 18.596], [7.196, 4.297, 21.93], [8.705, 4.117, 18.28], [1.949, 0.798, 21.928], [9.727, 7.795, 22.125], [7.184, 7.693, 19.8], [3.734, 4.284, 18.528], [0.724, 2.564, 20.128], [7.076, 0.999, 19.79], [3.101, 0.685, 17.962], [4.478, 7.798, 22.126], [10.059, 9.543, 23.939], [9.373, 9.582, 18.006], [8.36, 1.003, 18.186], [4.609, 6.256, 18.728], [10.098, 9.209, 16.174], [4.138, 6.112, 16.559], [3.7, 3.644, 12.244], [8.198, 7.96, 18.045], [10.491, 4.795, 14.669], [1.916, 2.15, 14.097], [2.685, 7.203, 15.211], [9.871, 6.189, 17.99], [1.224, 0.601, 15.969], [8.089, 3.999, 15.01], [1.45, 9.04, 10.473], [0.427, 0.582, 18.415], [7.922, 2.01, 16.066], [5.452, 9.223, 15.992], [2.76, 9.047, 16.011], [6.476, 10.102, 13.494], [7.689, 0.084, 15.775], [4.364, 6.895, 13.885], [6.4, 5.42, 17.93], [1.45, 6.165, 16.71], [3.745, 3.117, 14.125], [4.237, 9.392, 17.617], [6.525, 6.16, 15.722]]}, "structure_after_r2SCAN": {"cell_angstrom": [10.5, 10.5, 29.0], "elements": "Si Si O O O O Si Si O Si Si Si O O Si O O O O O Si Si Si O Si Si O O Si Si O Si O O O O O Si Si O O O O O O O O O O O Si O Si O O O Si O O O Si O O O O O O O O Si Si O O O O O O O O Hf Hf O Hf Hf O O Hf O O Hf Hf O O O Hf O O O O O O O Hf O O Hf Hf Hf Hf O O Hf Hf O O O Hf Hf O O O O O O Hf O O Hf Hf O O O O Hf O O Hf O O O Hf O Hf O O O O Pr O Zr Pr Pr O O O Zr O O O O O O O Zr Zr Pr", "tags": "0101000101110111110101010110000011101111000110111011010110100001100110101222221122222221122112121212111111122221122122211121221212122111112211111111111111111111111111", "positions_angstrom": [[0.085, 1.847, 6.131], [1.064, 8.23, 9.195], [5.733, 1.923, 8.793], [1.005, 2.271, 11.626], [9.48, 2.924, 5.5], [9.494, 8.159, 6.071], [8.336, 3.964, 6.126], [6.114, 8.639, 10.231], [6.788, 7.422, 5.841], [1.072, 1.461, 13.046], [6.792, 1.139, 9.74], [1.477, 9.067, 12.072], [6.843, 3.628, 5.552], [4.007, 6.091, 11.12], [4.194, 7.358, 12.181], [5.32, 8.42, 11.637], [6.427, 10.074, 9.552], [8.565, 5.747, 10.465], [8.656, 5.58, 6.022], [7.924, 7.998, 14.889], [0.212, 9.227, 6.422], [0.589, 3.691, 10.991], [4.4, 2.756, 8.398], [10.261, 4.474, 12.17], [8.275, 7.118, 6.503], [8.666, 7.14, 9.638], [10.28, 7.341, 9.633], [4.267, 8.167, 5.059], [3.259, 9.254, 5.81], [3.869, 7.798, 8.178], [1.657, 8.867, 5.698], [5.261, 3.991, 5.813], [10.65, 2.339, 16.332], [8.956, 6.326, 13.21], [10.595, 8.606, 12.74], [4.216, 2.88, 5.188], [2.779, 8.15, 12.361], [7.397, 3.48, 13.63], [6.369, 0.864, 12.902], [3.822, 3.618, 9.617], [1.594, 2.156, 5.582], [10.28, 0.24, 5.935], [2.362, 7.375, 8.606], [5.038, 7.945, 9.255], [10.202, 1.437, 13.88], [8.092, 7.309, 8.123], [8.298, 1.624, 9.301], [1.766, 0.025, 12.733], [7.69, 4.162, 12.208], [3.715, 9.208, 7.38], [8.826, 5.312, 11.994], [6.586, 1.281, 11.352], [5.203, 6.975, 5.738], [7.464, 1.863, 13.649], [8.313, 3.641, 7.707], [4.916, 1.264, 13.417], [7.203, 9.434, 14.971], [0.012, 2.103, 7.732], [7.622, 8.066, 10.456], [4.516, 6.73, 7.178], [3.172, 1.799, 5.859], [5.078, 5.465, 5.113], [3.427, 1.845, 7.47], [1.825, 4.673, 10.714], [10.099, 3.554, 9.745], [3.462, 0.288, 5.302], [4.916, 3.97, 7.425], [4.165, 2.652, 16.095], [6.008, 4.044, 14.211], [9.313, 2.744, 8.6], [3.442, 4.567, 10.883], [0.502, 9.185, 8.04], [3.892, 7.622, 18.177], [5.323, 4.232, 21.972], [2.846, 2.477, 23.73], [5.656, 5.982, 23.783], [10.905, 2.474, 23.784], [2.847, 5.979, 23.73], [1.033, 8.368, 18.85], [3.366, 4.492, 16.637], [4.213, 9.478, 22.256], [8.095, 9.48, 23.728], [6.8, 7.728, 23.358], [1.549, 4.224, 23.359], [5.323, 0.73, 21.973], [2.795, 7.729, 21.771], [1.548, 7.725, 23.358], [7.024, 2.264, 16.55], [1.892, 3.685, 17.853], [1.551, 0.725, 23.359], [9.464, 9.478, 22.256], [1.337, 6.898, 14.338], [9.265, 6.062, 20.07], [10.575, 0.726, 21.972], [5.532, 2.179, 17.768], [8.046, 7.725, 21.771], [6.258, 0.33, 18.563], [2.846, 9.477, 23.73], [1.654, 5.785, 19.677], [8.097, 5.98, 23.731], [6.729, 5.953, 20.091], [6.316, 8.049, 18.586], [7.989, 4.37, 19.525], [2.937, 4.633, 14.681], [6.803, 2.718, 19.322], [2.633, 7.577, 19.706], [2.806, 4.112, 19.695], [4.212, 5.981, 22.257], [6.798, 0.728, 23.359], [5.655, 9.478, 23.783], [8.093, 2.477, 23.728], [2.794, 0.833, 19.636], [10.024, 7.822, 14.5], [10.906, 5.976, 23.781], [2.795, 4.228, 21.773], [4.066, 5.959, 20.164], [9.462, 2.475, 22.258], [9.463, 5.976, 22.256], [5.653, 2.481, 23.785], [8.889, 9.549, 20.007], [4.052, 2.342, 20.088], [9.718, 6.141, 15.732], [10.573, 4.224, 21.973], [9.24, 2.45, 20.132], [4.213, 2.48, 22.256], [8.045, 0.727, 21.772], [3.666, 9.504, 20.057], [6.798, 4.229, 23.36], [10.659, 2.454, 18.435], [8.043, 4.229, 21.774], [9.514, 4.087, 18.192], [2.796, 0.73, 21.772], [10.574, 7.727, 21.969], [7.973, 7.631, 19.662], [4.508, 4.172, 18.349], [1.503, 2.47, 19.994], [7.891, 0.928, 19.62], [3.864, 0.683, 17.798], [5.324, 7.73, 21.97], [10.905, 9.475, 23.783], [10.17, 9.52, 17.897], [9.162, 0.902, 18.02], [5.398, 6.145, 18.551], [10.773, 9.214, 16.013], [4.824, 5.984, 16.386], [3.873, 3.708, 12.147], [9.006, 7.894, 17.942], [11.014, 4.625, 14.556], [2.166, 2.155, 14.061], [3.152, 7.166, 15.206], [10.612, 6.131, 17.945], [2.156, 0.546, 15.957], [8.581, 3.817, 14.71], [1.441, 9.166, 10.447], [1.241, 0.524, 18.241], [8.838, 1.791, 15.604], [5.953, 9.364, 15.984], [3.3, 9.014, 15.959], [6.802, 9.913, 13.454], [8.356, -0.1, 15.548], [4.552, 6.917, 13.692], [7.148, 5.27, 17.776], [2.108, 6.077, 16.674], [4.124, 3.045, 13.953], [4.935, 9.341, 17.672], [7.235, 5.837, 15.532]]}, "notes_on_the_results": {"known_limit": "Where our DFT code holds a lanthanide's 4f shell in the core, it uses pslibrary's PAW files with an added f projector. That projector was set by agreement with VASP, so a repeat in VASP isn't wholly independent. "}, "run_times": ["melt and quench of 2 cells with the learned potential PET-MAD, 64 runs (166 atoms): 2,256 to 5,454 s each on 4 vCPUs (AMD EPYC, Intel Xeon).", "r²SCAN relaxation in our DFT code, 128 runs (166 atoms): 138 to 1,035 s each on 16 vCPUs (AMD EPYC, Intel Xeon).", "HSE06 single point in our DFT code, 4 runs (166 atoms): 427 to 1,024 s each on 16 vCPUs (AMD EPYC, Intel Xeon)."]}